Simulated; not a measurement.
{"formula": "TaRu3", "space_group": "Pm-3m", "property": "electric field gradients and quadrupole couplings", "method": {"name": "r²SCAN", "program": "dft", "known_error": "In our tests on 74 crystals, 83 quadrupole couplings of various elements lay typically 10% from the measured ones, and within 25% four times in five, though small ones can be far off."}, "notes": ["The gradients are for atoms at rest. Vzz is the tensor's principal value of largest size. A coupling is the size of eQVzz/h, for the isotope's tabulated quadrupole moment Q (Stone, IAEA, INDC(NDS)-0833, 2021).", "Spin–orbit coupling is left out, which can move the gradients at and beside Ta. In our tests it moved some heavy elements' by next to nothing, and Bi's in Bi₂Se₃ by over half."], "structure": {"cell": {"a": 3.872}, "sites": [["Ta", "1a", 0, 0, 0], ["Ru", "3c", 0, 0.5, 0.5]], "relaxed_in": "r²SCAN", "starting_structure": "a calculated one from the Materials Project"}, "values": {"sites": {"Ta": {"Vzz_1e21_V_per_m2": 0.0}, "Ru": {"Vzz_1e21_V_per_m2": -0.16, "asymmetry": 0.0, "Vzz_axis": "along ⟨100⟩", "isotope": "101Ru", "quadrupole_coupling_size_MHz": 1.83, "highest_NQR_line_MHz": 0.55}}}, "ground_state": {"method": "r²SCAN", "program": "dft", "energy_above_hull_meV_per_atom": 65, "magnetic_order": "none"}, "notes_on_the_results": {"notes": ["Among the atoms of Ru, Vzz lies along 3 different directions.", "By Löwdin's projections, Ru's d orbitals hold 7.27 electrons, and dxy + dx²−y² − (dxz + dyz)/2 − dz² is +0.13, with z along the axis of Vzz. These counts move charge from anions to cations, so they compare only between sites with like neighbours, and to about 0.03 electron. A positive imbalance makes Vzz more positive, but uneven p orbitals, which aren't counted, often outweigh it."]}, "run_times": {"this_property": ["r²SCAN single point with electric field gradients, 2 runs (4 atoms): 9 s (6,912 k-points) and 20 s (19,652 k-points) on 4 vCPUs (AMD EPYC).", "r²SCAN single point (4 atoms, 3,456 k-points): 7 s on 4 vCPUs (AMD EPYC).", "Together these used 2.4 vCPU-minutes."]}}